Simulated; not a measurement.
{"formula": "NiGaF6", "space_group": "R-3", "property": "relaxed structure and formation energy", "method": {"name": "r²SCAN+U (U = 2.4 eV on Ni)", "program": "dft", "known_error": "On oxides and halides with a U in our tests, it missed measured formation enthalpies by 0.03 eV per atom and volumes by 1% on average. Its competing phases and elements may have used one too. Put on one zero, their energies agreed within 0.13 meV per atom in nine of ten, but about one magnetic run in fifty ended in another state."}, "notes": ["A learned potential took the relaxation's first steps, and DFT finished it. No distortion of lower symmetry was looked for, except any that an order of spins or orbitals brings, so the crystal may be unstable against one.", "The hull is built from a list of measured and predicted phases of these elements, in the same method. Most of those were relaxed by a learned potential and then loosely by DFT, which in a few left the potential's cell as it was.", "The energies of the metals with a U, and of O₂, F₂ and Cl₂, each have a shift that is fitted to measured formation enthalpies.", "In our tests on fluorides of Cr and Co, the method favoured the metal's higher valence by about 0.2 eV per metal atom, which bears on the energy above the hull.", "The formation energy is relative to Ni's fitted energy, α-Ga and F₂'s fitted energy.", "Our list of phases has no other structure of this formula, so none was compared.", "Its gap is called direct or indirect in the zone of the magnetic cell, which is twice as large as the crystal's primitive cell and folds its bands.", "In our tests on five chlorides and bromides, the gap in r²SCAN with a U was up to 1.5 eV too narrow. We have tested no fluoride, whose gap may be several eV too narrow.", "r²SCAN+U can choose the wrong magnetic order, or give one to a crystal that really has none."], "caution": "Some of these results are doubtful; see the notes after them.", "values": {"formation_energy_eV_per_atom": -2.352, "energy_above_hull_meV_per_atom": 31, "band_gap_eV": 1.7, "gap_is_direct": false, "least_direct_gap_eV": 1.81, "density_g_per_cm3": 4.42, "volume_Å3_per_atom": 11.37, "magnetic_order": "antiferromagnetic", "kind_of_order_is_decided_in_this_method": true, "net_moment_μB_per_formula_unit": 0.0, "dimensions_of_bonding": 3, "is_polar": false, "nearest_neighbours_Å": {"Ga–F": 1.89, "Ni–F": 1.9}, "neighbours": {"Ni": "6 F at 1.90 Å [NiF₆ octahedron]", "Ga": "6 F at 1.89 Å [GaF₆ octahedron]", "F": "1 Ga at 1.89 Å and 1 Ni at 1.90 Å (Ga–F–Ni 141°)"}, "shortest_distances_of_other_pairs_Å": {"Ni–Ga": 3.58}, "lowest_mixture_of_other_formulas": [{"formula": "GaF3", "space_group": "R-3c", "share_of_atoms": 0.5, "formation_energy_eV_per_atom": -2.918, "structure_is_from": "the Materials Project"}, {"formula": "NiF3", "space_group": "R-3", "share_of_atoms": 0.5, "formation_energy_eV_per_atom": -1.849, "structure_is_from": "the Materials Project"}], "energy_above_that_mixture_meV_per_atom": 31}, "structure": {"cell": {"a": 4.913, "c": 13.057}, "sites": [["Ni", "3a", 0, 0, 0], ["Ga", "3b", 0, 0, 0.5], ["F", "18f", -0.0007, 0.3722, 0.7502]], "relaxed_in": "r²SCAN+U (U = 2.4 eV on Ni)", "before_relaxation": {"source": "a calculated one, made by putting other elements into a structure from the Materials Project or the Crystallography Open Database and relaxing it with the learned potential PET-OMat", "space_group": "R-3", "cell": {"a": 5.024, "c": 13.21}, "sites": [["Ni", "3a", 0, 0, 0], ["Ga", "3b", 0, 0, 0.5], ["F", "18f", 0.0015, 0.3785, 0.7501]]}}, "notes_on_the_results": {"notes": ["Through its 6 F, Ni shares corners with 6 Ga. Through its 6 F, Ga shares corners with 6 Ni.", "Occupations of the d shells' natural orbitals, out of 1 for each spin, with U = 2.4 eV on Ni: Ni, majority 1.00 × 3, 0.99 × 2 and minority 1.00 × 2, 0.27 × 2, 0.18.", "The electrons with a U may settle in several states, and this is the lowest that a search found in this cell."]}, "run_times": {"relaxation_and_ground_state": ["r²SCAN+U single point, 12 runs: from 5 s (8 atoms, 4×4×4 k-mesh, light settings) to 18 s (8 atoms, 8×8×8 k-mesh, spin-polarised) on 4 vCPUs (AMD EPYC), summing to 2.0 min.", "r²SCAN+U single point (16 atoms, 256 k-points, spin-polarised): 12 s on 16 vCPUs (AMD EPYC).", "r²SCAN+U search for the lowest filling of the orbitals, 2 runs (spin-polarised, light settings): 6 s (16 atoms, 16 k-points) and 18 s (8 atoms, 3×3×3 k-mesh) on 4 vCPUs (AMD EPYC).", "r²SCAN+U relaxation (8 atoms, 100 k-points, spin-polarised, 7 steps): 15 s on 4 vCPUs (AMD EPYC).", "r²SCAN+U single point with band energies, 3 runs (16 atoms, 256 k-points, spin-polarised): from 7 s (bands at 36 k-points) to 17 s (bands at 78 k-points) on 16 vCPUs (AMD EPYC), summing to 32 s.", "Together these used 22 vCPU-minutes."]}}